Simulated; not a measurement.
{"formula": "CaPd2Pt", "space_group": "R-3m", "property": "electric field gradients and quadrupole couplings", "method": {"name": "r²SCAN", "program": "our DFT code", "known_error": "These runs use's own PAW data, which differ from the ground state's."}, "notes": ["The gradients are for atoms at rest. Vzz is the tensor's principal value of largest size. A coupling is the size of eQVzz/h, for the isotope's tabulated quadrupole moment Q (Stone, IAEA, INDC(NDS)-0833, 2021). A site's number counts its element's sites in the structure's order.", "Spin–orbit coupling is left out, which can move the gradients at and beside Pt. In our tests it moved some heavy elements' by next to nothing, and Bi's in Bi₂Se₃ by over half."], "caution": "Some of these results are doubtful; see the notes after them.", "structure": {"cell": {"a": 5.36, "c": 26.46}, "sites": [["Ca", "3a", 0, 0, 0], ["Ca", "6c", 0, 0, 0.1403], ["Pd", "18h", 0.1656, 0.8344, 0.2491], ["Pt", "3b", 0, 0, 0.5], ["Pt", "6c", 0, 0, 0.3323]], "relaxed_in": "r²SCAN", "starting_structure": "a calculated one from the Open Quantum Materials Database"}, "values": {"sites": {"Ca1": {"Vzz_1e21_V_per_m2": 3.93, "asymmetry": 0.0, "isotope": "43Ca", "quadrupole_coupling_size_MHz": 3.87, "highest_NQR_line_MHz": 0.83}, "Ca2": {"Vzz_1e21_V_per_m2": 0.64, "asymmetry": 0.0, "isotope": "43Ca", "quadrupole_coupling_size_MHz": 0.633, "highest_NQR_line_MHz": 0.136}, "Pd": {"Vzz_1e21_V_per_m2": -5.85, "asymmetry": 0.36, "isotope": "105Pd", "quadrupole_coupling_size_MHz": 93.4, "highest_NQR_line_MHz": 27.3}, "Pt1": {"Vzz_1e21_V_per_m2": -21.1, "asymmetry": 0.0, "Vzz_axis": "along c"}, "Pt2": {"Vzz_1e21_V_per_m2": -6.14, "asymmetry": 0.0, "Vzz_axis": "along c"}}}, "ground_state": {"method": "r²SCAN", "program": "our DFT code", "energy_above_hull_meV_per_atom": 57, "magnetic_order": "none"}, "notes_on_the_results": {"notes": ["By Löwdin's projections in our DFT code, Pt1's d orbitals hold 9.05 electrons, and dxy + dx²−y² − (dxz + dyz)/2 − dz² is +0.17, with z along the axis of Vzz; Pt2's d orbitals hold 9.13 electrons, and dxy + dx²−y² − (dxz + dyz)/2 − dz² is +0.20, with z along the axis of Vzz. These counts move charge from anions to cations, so they compare only between sites with like neighbours, and to about 0.03 electron. A positive imbalance makes Vzz more positive, but uneven p orbitals, which aren't counted, often outweigh it.", "The gradient at Pd, Pt1 and Pt2 is what is left of large parts that cancel. In our repeats of gradients over 0.3 × 10²¹ V/m² that passed our other checks, our DFT code's and VASP's sizes differed by over a quarter at 3 of 36 sites of Pd.", "At Ca1, Ca2 and Pd, a coarser mesh of k-points may change the gradient by up to a quarter, or by 0.04 × 10²¹ V/m² where it is small.", "We haven't compared a gradient at Pt1 and Pt2 with measurement, so the known error doesn't cover it."]}, "run_times": {"this_property": ["Our DFT code, r²SCAN single point with electric field gradients (12 atoms, 864 k-points): 56 s on 4 vCPUs (Intel Xeon).", "Our DFT code, r²SCAN single point with electric field gradients on a coarser k-mesh as a check (12 atoms, 500 k-points): 53 s on 4 vCPUs (Intel Xeon).", "Our DFT code, r²SCAN single point (12 atoms, 500 k-points): 64 s on 4 vCPUs (Intel Xeon).", "Together these used 12 vCPU-minutes."]}}